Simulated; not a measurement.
{"formula": "SrHfO3", "space_group": "Pnma", "property": "point defect", "of": {"defect": "Hf on Sr's site"}, "method": {"name": "HSE06 supercell at one k-point, with the atoms relaxed from where r²SCAN left them after a search in PBEsol, and corrected for its size, with r²SCAN's changes of energy in a larger supercell of 200 atoms", "program": "VASP 6.6.1, with our DFT code for the band gap and the permittivities, and pydefect 0.10.1 for the correction", "known_error": "This sort of defect wasn't checked systematically, but donors' levels deeper than 0.1 eV were 0.3 eV from measured ones on average, and anion vacancies' 0.5 eV; those tests had no larger supercell and no relaxation in the hybrid."}, "notes": ["Charges from +2 to −2 were calculated, in a supercell of 80 atoms whose images lie 11.5 Å apart. There, at one mean-value k-point, away from Γ, VASP relaxed 32 defect structures with PBEsol, and then, with r²SCAN, the best at each charge that the defect held. A relaxation stops, often at its first step in the second functional, once it is predicted to gain under 4 meV more in the first or 8 meV in the second, and that gain is counted. One that runs out of steps may have up to 50 meV left. The size correction (after Kumagai and Oba) uses a static permittivity of 27 to 31 by axis.", "Each charge's spin was chosen at a k-point that splits degenerate levels, and in PBEsol unless another came close there, so a higher one may be the true one. Only the nearest neighbours are listed, so longer bonds may be left out.", "The remaining notes are on the crystal's structure and ground state.", "The gap in r²SCAN is typically 20 to 30% too narrow, by our tests.", "With spin–orbit coupling a gap in r²SCAN is usually too narrow, so it needn't be nearer the real one than the gap without."], "caution": "Some of these results are doubtful; see the notes after them.", "structure": {"cell": {"a": 5.798, "b": 8.164, "c": 5.768}, "sites": [["Sr", "4c", 0.0264, 0.25, 0.4943], ["Hf", "4a", 0, 0, 0], ["O", "4c", 0.4849, 0.25, 0.5694], ["O", "8d", 0.2176, 0.5365, 0.7175]], "relaxed_in": "r²SCAN", "starting_structure": "a calculated one from the Materials Project"}, "values": {"host_band_gap_eV": 5.86, "stable_charges": null, "transition_levels": [{"charges": "+2/+1", "above_valence_band_eV": null, "below_conduction_band_eV": null}, {"charges": "+1/0", "above_valence_band_eV": null, "below_conduction_band_eV": null}, {"charges": "0/-1", "above_valence_band_eV": null, "below_conduction_band_eV": null}, {"charges": "-1/-2", "above_valence_band_eV": null, "below_conduction_band_eV": null}]}, "ground_state": {"method": "r²SCAN", "program": "our DFT code", "energy_above_hull_meV_per_atom": 0, "magnetic_order": "none"}, "notes_on_the_results": {"notes": ["VASP then relaxed the perfect cell and six of the defect's structures in HSE06, on the same lattice. The perfect cell's atoms hardly moved. The valence-band top is the perfect cell's highest level, moved by r²SCAN's step from its k-point to the true top, and the gap of 5.9 eV is HSE06's by our DFT code. These values leave out spin–orbit coupling, which narrows the ground state's gap by 0.11 eV.", "The study in r²SCAN has these doubts. The closed shell at a charge of 0 came out unstable beside a stable open one, from whose structure it wasn't started. So a lower form or spin of it may have been missed, and its energy and levels aren't settled. The hybrid started only from its structures, so a level beside a charge of 0 isn't settled here either.", "With r²SCAN, VASP also relaxed the states that are stable or nearly so in a larger supercell, of 200 atoms whose images lie 15.3 Å apart, and corrected them likewise. That changed their energies by −0.13 eV at +2, +0.15 eV at +1, +0.06 eV at 0, +0.08 eV at −1 and −0.05 eV at −2. HSE06 wasn't run in that cell, and its energies at those charges are given the same changes. A still larger cell might move a level by up to as much again, either way.", "As the Fermi level rises through the gap, the defect's charge seems to go from +2 to +1, then 0, then −1, then −2. (+2/+1) isn't settled: at a charge of +1, the study in r²SCAN, with self-interaction taken out, traps its electron, and the hybrid binds it less than that study does, and by under 0.6 eV if at all, starting from a structure from that study. Whatever that state's energy, the charges +2 and 0 cross 5.39 eV above the valence-band top and 0.47 eV below the conduction-band bottom. (+1/0) isn't settled: at a charge of +1, the study in r²SCAN, with self-interaction taken out, traps its electron, and the hybrid binds it less than that study does, and by under 0.6 eV if at all, starting from a structure from that study. The charge of 0 may not be stable at all, since the state at a charge of +1 may lie lower. (0/−1) isn't settled, and came out 5.48 eV above the valence-band top and 0.38 eV below the conduction-band bottom. (−1/−2) isn't settled, and came out 5.56 eV above the valence-band top and 0.29 eV below the conduction-band bottom.", "Counting from the valence-band top, the study from r²SCAN's energies, in the same gap, has (+2/+1) at 5.14 eV; (+1/−1) unsettled at 5.53 eV; (−1/−2) at 5.61 eV. That study's energy at a charge of +1 isn't plain r²SCAN's, whose self-interaction tends to spread a carrier. The trapped electron's energy is taken from its orbital, as calculated in the same structure without that carrier. Not all of that study's levels are settled.", "At a charge of +2, it has 8 O at 2.15 to 3.05 Å, where Sr had 8 O at 2.53 to 2.89 Å, and lies 0.3 Å off the site. At a charge of 0, it has 6 O at 2.21 to 2.44 Å, where Sr had 8 O at 2.53 to 2.89 Å (of which 3 O are now 3.56 to 3.72 Å away), and lies 1.0 Å off the site. At a charge of −1, with one unpaired electron and 80% of the atoms' spin on one Hf, it has 6 O at 2.26 to 2.43 Å, where Sr had 8 O at 2.53 to 2.89 Å (of which 3 O are now 3.52 to 3.84 Å away), and lies 1.1 Å off the site. At a charge of −2, it has 4 O at 2.16 to 2.32 Å, where Sr had 8 O at 2.53 to 2.89 Å (of which 5 O are now 2.78 to 4.17 Å away), and lies 1.3 Å off the site.", "The defect's own relaxation in HSE06 gained 0.01 eV at +2, 0.01 eV at 0, 0.02 eV at −1 and 0.02 eV at −2. With self-interaction taken out, the study in r²SCAN traps an electron 0.72 eV from the conduction-band bottom, at a charge of +1. Methods can differ by half an eV or more on such a carrier, even on one structure.", "The following capture's numbers are only for information, and aren't settled, since its level isn't. At a charge of −1 the defect can capture a hole from the valence-band top, which frees 5.48 eV. The atoms then move, by 3.0 amu^½ Å in mass-weighted distance, and give 1.01 eV to phonons, so the emission peaks at 4.47 eV. Of that relaxation, 0.38 eV is the correction for the cell's size, mostly for the ions' polarisation beyond it. The motion and its forces are only those within the cell. By the forces that set off that motion, the phonons' mean energy is 44 meV, and so the Huang–Rhys factor is 23. That makes the band 0.50 eV wide at half its height in the cold, and 0.60 eV at 300 K. The two states' parabolas cross 5.0 eV up, which is the classical barrier to capture without light. Any error in HSE06's gap passes into these energies.", "Where Hf has a partly filled d or f shell, its levels are less sure, since its starting structures and spins come from semilocal functionals, and a hybrid too can misplace such a shell. That near the conduction-band bottom, and at so high a charge, (−1/−2) may not lie in the gap at all, given the error of the correction for the cell's size.", "These further numbers aren't settled. A state at a charge of +1 isn't counted, since a carrier is bound less than in r²SCAN with its self-interaction taken out. If it is counted, then by HSE06's own states, at +2, +1, 0, −1 and −2, (+2/+1) lies 0.47 eV below the conduction-band bottom, and (+1/0) lies 0.47 eV below the conduction-band bottom.", "HSE06 often makes so wide a gap too narrow, by a few tenths of an eV or, in the widest, by over 2 eV, so levels may lie further from one edge or both than is given, and one just inside the true gap may be missed."]}, "run_times": {"this_property": ["Our DFT code, r²SCAN single point (20 atoms, 36 k-points): 7 s on 4 vCPUs (AMD EPYC 9R45).", "Our DFT code, HSE06 single point with band energies (20 atoms, 24 k-points, bands at 5 k-points): 2.0 min on 16 vCPUs (AMD EPYC).", "Our DFT code, r²SCAN single point with band energies (20 atoms, 64 k-points, bands at 4 k-points): 17 s on 4 vCPUs (AMD EPYC).", "Our DFT code, r²SCAN DFPT Γ-point phonons, permittivity and Born charges with their ground state (20 atoms, 36 k-points, further k-points of its own for the field's response): 66 s on 16 vCPUs (AMD EPYC).", "pydefect, finite-size charge corrections, 42 runs: 2 to 4 s each on 4 vCPUs, summing to 1.7 min.", "Its runs, timed or not, include those on the perfect crystal, and the semilocal search for the defect's structures."]}}